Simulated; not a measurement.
{"formula": "AgAl", "space_group": "Pmmn", "property": "electric field gradients and quadrupole couplings", "method": {"name": "r²SCAN", "program": "dft", "known_error": "In our tests on 74 crystals, 83 quadrupole couplings of various elements lay typically 10% from the measured ones, and within 25% four times in five, though small ones can be far off."}, "notes": ["The gradients are for atoms at rest. Vzz is the tensor's principal value of largest size. A coupling is the size of eQVzz/h, for the isotope's tabulated quadrupole moment Q (Stone, IAEA, INDC(NDS)-0833, 2021)."], "caution": "Some of these results are doubtful; see the notes after them.", "structure": {"origin_choice": 2, "cell": {"a": 2.902, "b": 4.719, "c": 4.765}, "sites": [["Ag", "2a", 0.25, 0.25, 0.1036], ["Al", "2b", 0.25, 0.75, 0.4061]], "relaxed_in": "r²SCAN", "starting_structure": "a calculated one from the Alexandria database"}, "values": {"sites": {"Ag": {"Vzz_1e21_V_per_m2": -1.5, "asymmetry": 0.23}, "Al": {"Vzz_1e21_V_per_m2": -0.96, "asymmetry": 0.41, "Vzz_axis": "along c", "isotope": "27Al", "quadrupole_coupling_size_MHz": 3.41, "highest_NQR_line_MHz": 0.992}}}, "ground_state": {"method": "r²SCAN", "program": "dft", "energy_above_hull_meV_per_atom": 0, "magnetic_order": "none"}, "notes_on_the_results": {"notes": ["By Löwdin's projections, Al's p orbital along the axis of Vzz holds 0.96 electrons, and the two across it 0.74 each on average. These counts move charge from anions to cations, so they compare only between sites with like neighbours, and to about 0.03 electron. In our tests such counts followed large changes of a gradient, but not always those of about 10%.", "At Ag, a coarser mesh of k-points may change the gradient by up to a quarter, or by 0.04 × 10²¹ V/m² where it is small."]}, "run_times": {"this_property": ["r²SCAN single point with electric field gradients, 2 runs (4 atoms): 7 s (5,760 k-points) and 14 s (15,028 k-points) on 16 vCPUs (AMD EPYC).", "r²SCAN single point (4 atoms, 3,200 k-points): 20 s on 4 vCPUs (AMD EPYC).", "Together these used 6.9 vCPU-minutes."]}}